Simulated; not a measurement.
{"material": "amorphous Si₀.₆Tb₀.₄O₁.₈ on monolayer WS₂", "family": "amorphous insulators on monolayer channels", "design": {"channel": "WS2", "host": "Si", "guest": "Tb", "share": 0.4, "nitrogen": 0}, "what": "one periodic stack of amorphous Si₀.₆Tb₀.₄O₁.₈ and monolayer WS₂, with two interfaces", "formula": "Tb16W12H8O76S24Si24", "method": "A stack is periodic, with one perfect trigonal prismatic sheet of 12 formula units between the two faces of a film of the insulator. The film was melted and quenched alone by the learned potential PET-MAD, with every mass set to 25 u, and four hydrogens on each face, which extra anions balance (two H₂O in an oxide). Restraints kept it within 21 Å, the anions apart, and each hydrogen on an anion near its face. That potential, with D3's dispersion, laid the sheet on the film and set the stack's height. Then r²SCAN+rVV10 relaxed its atoms for up to about eight steps at Γ, and r²SCAN at one other k-point lined up the sheet and the film's middle by the potentials at their atoms. The insulator's edges are medians over 6 cells of the glass alone, which PET-MAD quenched and r²SCAN relaxed. They are from PBE0 with 1/ε∞ of exact exchange, in one snapshot of PET-MAD's zero-point and 300 K vibrations. The sheet is cut from the 2H crystal, as r²SCAN+rVV10 relaxes that. Its edges are the free sheet's in HSE06, each moved as spin–orbit coupling moves r²SCAN's. The code is our DFT code, but for the crystal, the spin–orbit shifts and the glass's ε∞, which are VASP's.", "check_against_measurements": {"summary": "This method failed its check, against 20 barriers for holes by photoemission on MoS₂ and WS₂ of one or more layers. A change of insulator was 1.31 eV off (root mean square), where 0.5 was allowed and predicting no change gives 1.28. The values were 1.0 eV off, and the worst, one each of TiO₂ and ZnO, 2.5 eV. Three changes of channel on silica were 0.95 eV off, against 0.57. Six conduction edges by internal photoemission were from 0.4 eV too low to 1.4 eV too high. These figures are from before hydrogen was tethered to the anions in the melt. The channel's gap, which the barrier for electrons subtracts, is unchecked, as are the density, the permittivity and the bonds.", "properties": {}}, "known_limit": "Where our DFT code holds a lanthanide's 4f shell in the core, it uses pslibrary's PAW files with an added f projector. That projector was set by agreement with VASP, so a repeat in VASP isn't wholly independent.", "caveats": ["The barriers rest on the dipoles of the film's faces, which the potential and the assumed amount of hydrogen set, and the standard errors leave that out. The potential feels no long-range field, and nothing keeps a film unpolarised. So a stack's barriers are for the film's middle, between faces whose own can differ by 2 eV. An insulator that is grown on a sheet may meet it quite differently, and its screening of the sheet's gap isn't included.", "A stack has a gap if r²SCAN gives it over 0.3 eV at its one k-point. The others are averaged in, and the mean is unsound if they are the majority.", "The learned potential treated Tb as Y. DFT has Tb with its 4f shell in the core, so the edges leave out any 4f levels.", "By our own rule, a cell is partly crystallised if its cations' strongest Bragg peak is over half a perfect crystal's. Glassy ones have 0.15 to 0.4 of it, and some lie between.", "The hybrid's gaps of these glasses can miss those of real films by about 2 eV either way. Silica's is 9.9 eV against a measured 8.9 (Afanas'ev and Stesmans, 2000).", "The quick quench leaves defects in some films, such as molecules of water, or silicon with under four anions."], "against_photoemission": "This very pair wasn't compared. In the check's SiO₂ on monolayer WS₂, the barrier for holes is 0.97 eV above one group's measured value. In the check's SiO₂ on multilayer WS₂, the insulator's conduction edge over the channel's valence edge is 0.59 eV above one group's measured value, and the barrier for holes is 0.85 eV above one group's measured value. This design may miss by another amount.", "this_stack": {"electron_barrier_ev": 2.995, "hole_barrier_ev": 2.298, "r2scan_gap_at_one_k_point_ev": 2.455}, "mean_of_all_stacks": {"electron_barrier_ev": 2.504, "hole_barrier_ev": 2.789, "percent_with_a_gap": 100.0}, "partly_crystallised": false, "strongest_bragg_peak_of_the_cations": 0.23, "closest_pair_across_without_hydrogen": {"atoms": "S–O", "angstrom": 2.98}, "hydrogens_on_no_anion": 0, "oxygens_with_two_or_more_hydrogens": 1, "silicons_with_under_four_anions": 0, "quench_ps": 14.7, "structure_from_learned_potential": {"lattice_angstrom": [[10.97, 0.0, 0.0], [-5.485, 9.5, 0.0], [0.0, 0.0, 25.241]], "sites_fractional": [["W", 0.1761, 0.686, 0.0657], ["S", 0.8409, 0.3522, 0.0046], ["S", 0.8413, 0.3526, 0.1285], ["W", 0.3417, 0.0188, 0.066], ["S", 0.0072, 0.6848, 0.0045], ["S", 0.0105, 0.6861, 0.1265], ["W", 0.1739, 0.1858, 0.0661], ["S", 0.8405, 0.8517, 0.0043], ["S", 0.8415, 0.8529, 0.128], ["W", 0.3415, 0.5184, 0.0667], ["S", 0.0074, 0.1854, 0.0043], ["S", 0.0075, 0.1853, 0.1283], ["W", 0.5078, 0.8532, 0.0661], ["S", 0.1749, 0.5171, 0.0051], ["S", 0.1748, 0.5195, 0.1281], ["W", 0.5069, 0.3508, 0.0666], ["S", 0.1744, 0.0185, 0.0041], ["S", 0.1742, 0.0191, 0.1269], ["W", 0.6744, 0.6863, 0.0666], ["S", 0.3417, 0.3523, 0.0046], ["S", 0.3409, 0.3519, 0.1284], ["W", 0.8411, 0.0193, 0.0663], ["S", 0.5075, 0.6853, 0.0046], ["S", 0.5075, 0.6875, 0.1276], ["W", 0.6746, 0.1858, 0.0668], ["S", 0.3421, 0.8529, 0.0042], ["S", 0.341, 0.8523, 0.128], ["W", 0.8413, 0.5181, 0.0665], ["S", 0.5087, 0.1861, 0.0044], ["S", 0.507, 0.1847, 0.1283], ["W", 0.0073, 0.8521, 0.0659], ["S", 0.6741, 0.5185, 0.0049], ["S", 0.674, 0.5188, 0.1281], ["W", 0.007, 0.3512, 0.0666], ["S", 0.6744, 0.0198, 0.0045], ["S", 0.6742, 0.0189, 0.1285], ["O", 0.5053, 0.4758, 0.6842], ["Tb", 0.9544, 0.8066, 0.7749], ["Si", 0.7412, 0.2998, 0.2845], ["O", 0.4591, 0.9835, 0.7427], ["O", 0.758, 0.701, 0.84], ["O", 0.1058, 0.1938, 0.5293], ["O", 0.0256, 0.7401, 0.8388], ["O", 0.5629, 0.6927, 0.5404], ["O", 0.6122, 0.1551, 0.5088], ["O", 0.2049, 0.9597, 0.7528], ["Tb", 0.0206, 0.2548, 0.4506], ["O", 0.95, 0.4865, 0.7306], ["Si", 0.7725, 0.2928, 0.4946], ["O", 0.3455, 0.7121, 0.2944], ["O", 0.823, 0.2133, 0.2683], ["Si", 0.2987, 0.8761, 0.7608], ["Tb", 0.6808, 0.5954, 0.385], ["O", 0.1891, 0.565, 0.3756], ["O", 0.8905, 0.6963, 0.5652], ["Si", 0.5586, 0.3036, 0.8098], ["Si", 0.7985, 0.8031, 0.6716], ["Si", 0.0215, 0.8053, 0.5981], ["O", 0.5209, 0.5982, 0.238], ["O", 0.4079, 0.7525, 0.6074], ["Tb", 0.9659, 0.8643, 0.287], ["O", 0.1943, 0.2424, 0.4141], ["O", 0.1467, 0.2779, 0.6562], ["Si", 0.8854, 0.14, 0.3094], ["O", 0.5715, 0.3656, 0.869], ["Tb", 0.3545, 0.9865, 0.4538], ["Si", 0.5663, 0.9982, 0.5285], ["Si", 0.8543, 0.0378, 0.7523], ["O", 0.5535, 0.5145, 0.4567], ["O", 0.2677, 0.7023, 0.5157], ["O", 0.0975, 0.8066, 0.3365], ["O", 0.3477, 0.1428, 0.3222], ["Tb", 0.9945, 0.2707, 0.5929], ["Tb", 0.6773, 0.5519, 0.5341], ["O", 0.7197, 0.7766, 0.4376], ["Tb", 0.1999, 0.2362, 0.3318], ["O", 0.993, 0.0887, 0.2867], ["O", 0.6218, 0.1969, 0.8099], ["Tb", 0.3617, 0.317, 0.4764], ["Si", 0.0328, 0.7933, 0.3956], ["O", 0.1706, 0.9296, 0.2451], ["Si", 0.1208, 0.2879, 0.7186], ["O", 0.2948, 0.8373, 0.8229], ["Si", 0.2986, 0.7859, 0.5729], ["Si", 0.1041, 0.0449, 0.5231], ["O", 0.9713, 0.2563, 0.3556], ["O", 0.7973, 0.2805, 0.4304], ["O", 0.19, 0.2066, 0.7496], ["O", 0.7658, 0.4284, 0.5088], ["O", 0.1174, 0.5634, 0.8146], ["O", 0.3524, 0.1616, 0.6829], ["Si", 0.1801, 0.5284, 0.5091], ["Si", 0.3119, 0.5859, 0.3368], ["O", 0.7007, 0.2247, 0.714], ["O", 0.6381, 0.4394, 0.7701], ["Si", 0.1126, 0.5527, 0.7503], ["Si", 0.5684, 0.7866, 0.5895], ["O", 0.6585, 0.321, 0.2367], ["Tb", 0.3263, 0.9107, 0.302], ["O", 0.2068, 0.7217, 0.7307], ["Tb", 0.968, 0.478, 0.3844], ["O", 0.4343, 0.9521, 0.3785], ["O", 0.1604, 0.7783, 0.6008], ["Si", 0.4954, 0.2398, 0.3535], ["Si", 0.8226, 0.3763, 0.6893], ["Tb", 0.6684, 0.5209, 0.2552], ["O", 0.7416, 0.9975, 0.3288], ["O", 0.1723, 0.6834, 0.9093], ["O", 0.8876, 0.3432, 0.6401], ["O", 0.3988, 0.2049, 0.7902], ["O", 0.949, 0.8105, 0.6575], ["O", 0.8706, 0.2384, 0.522], ["O", 0.9101, 0.9671, 0.7939], ["O", 0.4686, 0.2145, 0.4171], ["O", 0.8974, 0.6355, 0.4027], ["Tb", 0.5759, 0.7913, 0.2893], ["Tb", 0.6599, 0.0638, 0.3967], ["O", 0.8753, 0.6922, 0.2287], ["O", 0.9637, 0.8997, 0.3881], ["O", 0.2549, 0.0862, 0.4983], ["O", 0.4681, 0.3757, 0.5572], ["O", 0.747, 0.684, 0.7204], ["O", 0.2845, 0.4443, 0.3064], ["Si", 0.6209, 0.1063, 0.7587], ["O", 0.647, 0.9561, 0.5725], ["O", 0.705, 0.0223, 0.7703], ["O", 0.7383, 0.716, 0.309], ["O", 0.5575, 0.4046, 0.336], ["O", 0.1456, 0.8332, 0.4405], ["Tb", 0.4845, 0.6824, 0.4585], ["O", 0.0503, 0.4721, 0.4681], ["O", 0.145, 0.4711, 0.5683], ["O", 0.1765, 0.4534, 0.7329], ["Si", 0.1492, 0.7048, 0.8478], ["O", 0.5423, 0.9166, 0.4718], ["O", 0.957, 0.2023, 0.7375], ["O", 0.9658, 0.9373, 0.489], ["O", 0.4725, 0.6556, 0.3667], ["Si", 0.8701, 0.9164, 0.4373], ["O", 0.2893, 0.4856, 0.4815], ["O", 0.8448, 0.0468, 0.432], ["O", 0.8434, 0.4502, 0.3116], ["O", 0.837, 0.9533, 0.6963], ["O", 0.7402, 0.4626, 0.6747], ["O", 0.6701, 0.7643, 0.6315], ["O", 0.621, 0.2026, 0.3325], ["O", 0.5173, 0.9465, 0.2523], ["O", 0.4044, 0.9471, 0.5499], ["Si", 0.6468, 0.5062, 0.7117], ["Si", 0.2909, 0.1385, 0.7409], ["Tb", 0.3626, 0.3207, 0.6309], ["O", 0.0896, 0.9706, 0.5803], ["H", 0.197, 0.9765, 0.2113], ["H", 0.9417, 0.6839, 0.2062], ["H", 0.4202, 0.5364, 0.2423], ["H", 0.5882, 0.0373, 0.2394], ["H", 0.6148, 0.4667, 0.8699], ["H", 0.8133, 0.7323, 0.8722], ["H", 0.1909, 0.6093, 0.9189], ["H", 0.7196, 0.7629, 0.8358]]}, "structure_after_r2scan": {"lattice_angstrom": [[10.97, 0.0, 0.0], [-5.485, 9.5, 0.0], [0.0, 0.0, 25.241]], "sites_fractional": [["W", 0.1881, 0.7016, 0.0655], ["S", 0.8538, 0.3685, 0.0043], ["S", 0.8534, 0.3674, 0.1291], ["W", 0.3537, 0.0343, 0.0653], ["S", 0.0188, 0.701, 0.0045], ["S", 0.0233, 0.7019, 0.1273], ["W", 0.1868, 0.2021, 0.066], ["S", 0.8526, 0.8675, 0.0042], ["S", 0.8539, 0.8692, 0.1289], ["W", 0.3548, 0.5348, 0.0669], ["S", 0.0197, 0.2015, 0.0042], ["S", 0.0202, 0.2011, 0.1287], ["W", 0.5201, 0.8687, 0.0658], ["S", 0.1878, 0.5327, 0.005], ["S", 0.1874, 0.5352, 0.1286], ["W", 0.5191, 0.3664, 0.0664], ["S", 0.1858, 0.0346, 0.0037], ["S", 0.1877, 0.0356, 0.1273], ["W", 0.6867, 0.702, 0.0669], ["S", 0.354, 0.3684, 0.0041], ["S", 0.3532, 0.3672, 0.1289], ["W", 0.8535, 0.0349, 0.0663], ["S", 0.5207, 0.7012, 0.0042], ["S", 0.5203, 0.7039, 0.1284], ["W", 0.6868, 0.2018, 0.0664], ["S", 0.3539, 0.8678, 0.0032], ["S", 0.3535, 0.8683, 0.128], ["W", 0.8535, 0.534, 0.0668], ["S", 0.5208, 0.2017, 0.0036], ["S", 0.5183, 0.1987, 0.1281], ["W", 0.0194, 0.8679, 0.0663], ["S", 0.6867, 0.5347, 0.0048], ["S", 0.6852, 0.5331, 0.1287], ["W", 0.0196, 0.3674, 0.0667], ["S", 0.6874, 0.0356, 0.004], ["S", 0.6865, 0.0348, 0.1285], ["O", 0.4995, 0.4715, 0.6818], ["Tb", 0.9441, 0.8192, 0.7768], ["Si", 0.7383, 0.2939, 0.2822], ["O", 0.4435, 0.971, 0.741], ["O", 0.755, 0.7005, 0.8424], ["O", 0.1124, 0.1948, 0.5258], ["O", 0.0101, 0.735, 0.8386], ["O", 0.5634, 0.6941, 0.5427], ["O", 0.6205, 0.1603, 0.5108], ["O", 0.1927, 0.9527, 0.7529], ["Tb", 0.0379, 0.2747, 0.4438], ["O", 0.936, 0.4698, 0.7263], ["Si", 0.7778, 0.2985, 0.4938], ["O", 0.3346, 0.6974, 0.2996], ["O", 0.8198, 0.2078, 0.2651], ["Si", 0.2828, 0.8646, 0.7592], ["Tb", 0.6707, 0.5899, 0.3859], ["O", 0.1793, 0.5264, 0.3779], ["O", 0.8905, 0.6978, 0.5664], ["Si", 0.5483, 0.2933, 0.8087], ["Si", 0.8011, 0.7964, 0.6729], ["Si", 0.0236, 0.8068, 0.5983], ["O", 0.519, 0.592, 0.2385], ["O", 0.4126, 0.7582, 0.6095], ["Tb", 0.9591, 0.8625, 0.2891], ["O", 0.203, 0.2441, 0.4086], ["O", 0.139, 0.272, 0.6559], ["Si", 0.8819, 0.1377, 0.3077], ["O", 0.5684, 0.3552, 0.8681], ["Tb", 0.3577, 0.979, 0.4536], ["Si", 0.5727, 0.0036, 0.5297], ["Si", 0.8467, 0.0345, 0.7567], ["O", 0.5514, 0.5169, 0.46], ["O", 0.2768, 0.7076, 0.5163], ["O", 0.0858, 0.7891, 0.3363], ["O", 0.3534, 0.1283, 0.3244], ["Tb", 0.9945, 0.269, 0.5893], ["Tb", 0.6751, 0.5484, 0.5364], ["O", 0.7165, 0.7833, 0.4351], ["Tb", 0.2118, 0.2238, 0.3265], ["O", 0.995, 0.0919, 0.2869], ["O", 0.6081, 0.1839, 0.8076], ["Tb", 0.3597, 0.3119, 0.4763], ["Si", 0.0279, 0.787, 0.396], ["O", 0.1688, 0.939, 0.249], ["Si", 0.1098, 0.2802, 0.7181], ["O", 0.2778, 0.8251, 0.8212], ["Si", 0.3043, 0.7907, 0.574], ["Si", 0.1033, 0.0417, 0.5216], ["O", 0.9489, 0.2521, 0.3554], ["O", 0.7944, 0.2896, 0.429], ["O", 0.1765, 0.1958, 0.7489], ["O", 0.7693, 0.4314, 0.5109], ["O", 0.0954, 0.5538, 0.8122], ["O", 0.3493, 0.156, 0.685], ["Si", 0.1758, 0.5331, 0.5094], ["Si", 0.3063, 0.5657, 0.3381], ["O", 0.6844, 0.2115, 0.7109], ["O", 0.6252, 0.4258, 0.7677], ["Si", 0.0965, 0.5422, 0.7481], ["Si", 0.5725, 0.7912, 0.5911], ["O", 0.6482, 0.3104, 0.2361], ["Tb", 0.3203, 0.8995, 0.3041], ["O", 0.1916, 0.7114, 0.7286], ["Tb", 0.9615, 0.4785, 0.3817], ["O", 0.4402, 0.9419, 0.3788], ["O", 0.1638, 0.7814, 0.6002], ["Si", 0.5004, 0.2326, 0.3548], ["Si", 0.8082, 0.3608, 0.6856], ["Tb", 0.6708, 0.5173, 0.2552], ["O", 0.7415, 0.9915, 0.3272], ["O", 0.1549, 0.6704, 0.9072], ["O", 0.8703, 0.3232, 0.6365], ["O", 0.3848, 0.1971, 0.7921], ["O", 0.9529, 0.8095, 0.6578], ["O", 0.8804, 0.2439, 0.5169], ["O", 0.9015, 0.9775, 0.804], ["O", 0.475, 0.208, 0.4184], ["O", 0.8885, 0.6328, 0.4046], ["Tb", 0.5682, 0.782, 0.2915], ["Tb", 0.6709, 0.0672, 0.3972], ["O", 0.8757, 0.6936, 0.2283], ["O", 0.9663, 0.8997, 0.3883], ["O", 0.2518, 0.0778, 0.4959], ["O", 0.4649, 0.3683, 0.5572], ["O", 0.7454, 0.6713, 0.7191], ["O", 0.2871, 0.4335, 0.3029], ["Si", 0.6059, 0.0942, 0.7559], ["O", 0.6528, 0.9602, 0.5737], ["O", 0.6907, 0.0109, 0.767], ["O", 0.734, 0.7105, 0.31], ["O", 0.5519, 0.3947, 0.3367], ["O", 0.147, 0.8252, 0.4382], ["Tb", 0.4805, 0.6818, 0.4602], ["O", 0.0483, 0.4856, 0.4684], ["O", 0.1408, 0.4773, 0.5689], ["O", 0.1658, 0.4453, 0.7332], ["Si", 0.1308, 0.695, 0.8461], ["O", 0.5482, 0.9201, 0.4736], ["O", 0.9455, 0.1955, 0.7369], ["O", 0.9623, 0.93, 0.4895], ["O", 0.4667, 0.6382, 0.3683], ["Si", 0.8715, 0.9185, 0.4371], ["O", 0.2786, 0.4802, 0.4817], ["O", 0.8595, 0.0565, 0.432], ["O", 0.8385, 0.4488, 0.3072], ["O", 0.8485, 0.9385, 0.7064], ["O", 0.7267, 0.4482, 0.6712], ["O", 0.6749, 0.7741, 0.6345], ["O", 0.6268, 0.1997, 0.3327], ["O", 0.5075, 0.9334, 0.2529], ["O", 0.4103, 0.9519, 0.5513], ["Si", 0.639, 0.4959, 0.7097], ["Si", 0.281, 0.1311, 0.7418], ["Tb", 0.3544, 0.3086, 0.6301], ["O", 0.0902, 0.9723, 0.5801], ["H", 0.1998, 0.9894, 0.216], ["H", 0.9482, 0.6867, 0.2092], ["H", 0.4189, 0.527, 0.2443], ["H", 0.5771, 0.024, 0.2393], ["H", 0.5911, 0.4518, 0.8707], ["H", 0.822, 0.704, 0.8684], ["H", 0.1866, 0.6049, 0.9148], ["H", 0.7351, 0.7746, 0.8514]]}, "definitions": "The barrier for holes is the channel's valence edge less the insulator's, and that for electrons is the insulator's conduction edge less the channel's. By our own rule, the glass's valence edge passes over one filled level for every 20 anions, which in oxides usually puts it 0.2 to 0.7 eV under the highest, and with nitrogen can put it further. Its conduction edge passes over up to as many empty levels that are spread over fewer than ten atoms.", "run_times": ["r²SCAN and HSE06 on the channel in our DFT code, 2 runs (3 to 12 atoms): 22 to 28 s each on 16 vCPUs (AMD EPYC, Intel Xeon).", "melt, quench and vibrations of the glass with PET-MAD, 6 runs (112 atoms): 1,760 to 2,272 s each on 4 vCPUs (AMD EPYC, Intel Xeon).", "r²SCAN relaxation of the glass in our DFT code, 6 runs (112 atoms): 105 to 449 s each on 16 vCPUs (AMD EPYC, Intel Xeon).", "levels of the glass in our DFT code, once with HSE06 and twice with dielectric-dependent PBE0, 6 runs (112 atoms): 232 to 529 s each on 16 vCPUs (AMD EPYC, Intel Xeon).", "melt and quench of the film with PET-MAD, 16 runs (124 atoms): 1,040 to 4,933 s each on 4 vCPUs (AMD EPYC, Intel Xeon).", "relaxation of the sheet on the film with PET-MAD and D3, 16 runs (160 atoms): 317 to 821 s each on 4 vCPUs (AMD EPYC, Intel Xeon).", "r²SCAN+rVV10 relaxation of the stack in our DFT code, 16 runs (160 atoms): 62 to 259 s each on 16 vCPUs (AMD EPYC, Intel Xeon)."]}